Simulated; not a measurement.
{"formula": "AgMnPuO6", "space_group": "P-31c", "property": "magnetic ground state among collinear orders", "method": {"name": "r²SCAN+U (U = 1.7 eV on Mn and 1 eV on Pu)", "program": "dft", "known_error": "On oxides and halides with a U in our tests, it told rightly whether a magnet has a net moment or is an antiferromagnet in 158 of 184, missed measured ordered moments by 0.3 μB on average, and gave an order to 10 of 11 that really have none."}, "notes": ["The moments are spins alone, and a site's is that within a sphere whose radius is about 0.4 of its atom's shortest bond.", "The values with spin–orbit coupling rest on a further run, with no atom moved and the spins started along c. All the others leave it out. A small change in an actinide's spin doesn't show that the coupling matters little.", "The moments on plutonium are the spins alone, without the orbital moment, which opposes the spin and is usually as large or larger. The real moments on plutonium, and their order, may be quite different, or they may vanish.", "The ground state's two gaps alone don't show whether spin–orbit coupling has inverted the bands.", "In our tests on oxides, the gap in r²SCAN with a U missed measured ones by 0.5 eV on average, and was about as often too wide as too narrow.", "With spin–orbit coupling a gap in r²SCAN+U is usually too narrow, unless the bands are inverted, so it needn't be nearer the real one than the gap without."], "caution": "Some of these results are doubtful; see the notes after them.", "values": {"magnetic_order": "ferromagnetic", "kind_of_order_is_decided_in_this_method": true, "net_moment_μB_per_formula_unit": 4.0, "magnetisation_T": 0.4, "site_moments_μB": {"Ag": -0.1, "Mn": 2.61, "Pu": 1.55, "O": -0.12}, "with_spin_orbit": {"sizes_of_spin_moments_μB": {"Mn": 2.61, "Pu": 1.34}, "net_spin_moment_μB_per_formula_unit": 3.94}, "without_it_on_the_same_k_points": {"sizes_of_spin_moments_μB": {"Mn": 2.61, "Pu": 1.55}, "net_spin_moment_μB_per_formula_unit": 4.0}, "list_of_orders": [{"order": "parallel spins", "energy_meV_per_magnetic_atom": 0}, {"order": "spins opposed in none of the Mn–Pu pairs at 3.01 Å and half at 4.91 Å", "energy_meV_per_magnetic_atom": 2.2}, {"order": "spins opposed in none of the Mn–Pu pairs at 3.01 Å and all at 4.91 Å", "energy_meV_per_magnetic_atom": 4.2}, {"order": "spins opposed in 1/3 of the Mn–Pu pairs at 3.01 Å and all at 4.91 Å", "energy_meV_per_magnetic_atom": 22}, {"order": "spins opposed in all of the Mn–Pu pairs at 3.01 Å and none at 4.91 Å", "energy_meV_per_magnetic_atom": 50}, {"order": "Mn opposed to Pu (spins opposed in all of the Mn–Pu pairs at 3.01 Å and all at 4.91 Å) (1.2 μB on Pu)", "energy_meV_per_magnetic_atom": 52}]}, "structure": {"cell": {"a": 5.213, "c": 9.813}, "sites": [["Ag", "2b", 0, 0, 0], ["Mn", "2c", "1/3", "2/3", 0.25], ["Pu", "2d", "2/3", "1/3", 0.25], ["O", "12i", 0.0157, 0.3716, 0.144]], "relaxed_in": "r²SCAN+U (U = 1.7 eV on Mn and 1 eV on Pu)", "starting_structure": "a calculated one from the Alexandria database"}, "ground_state": {"method": "r²SCAN+U", "program": "dft", "energy_above_hull_meV_per_atom": 166}, "notes_on_the_results": {"notes": ["By their coarse meshes of k-points, the list's energies can be several meV off.", "This is the lowest state found from 21 collinear starts. The list's distances and energies, per Mn or Pu atom, are from rougher runs with fewer k-points, on the structure relaxed from parallel spins. With the full k-points, and relaxed only where that promised a gain, the best other state lies 2.2 meV per Mn or Pu atom higher. The list leaves out further states, from +22 up.", "The electrons with a U may settle in several states, and this is the lowest that a search found in this cell."]}}